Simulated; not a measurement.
{"material": "amorphous Si₁₈Sb₅Te₅₁.₆Se₂₅.₄", "family": "chalcogenide glasses", "design": {"Ge": 0, "As": 0, "Sb": 5, "Si": 18, "Ga": 0, "chalcogens": {"Te": 67, "Se": 33}}, "nominal_atomic_percent": {"Si": 18, "Sb": 5, "Te": 51.59, "Se": 25.41}, "method": "One small cell of this glass, which a learned potential quenched from the melt. r²SCAN-D3 in the DFT code relaxed the atoms without spin, in a cell whose volume the potential had set, and HSE06 was run on the result. A gap lies between a cell's highest filled and lowest empty levels at Γ. The gap without tail states leaves about four orbitals per hundred atoms out of each band. The formation energy is from the elements' crystals, with no correction. The quench is many orders of magnitude faster than any real melt's, and the glass has no hydrogen or pores, so a deposited film may be denser or lighter. This composition may crystallise or unmix when it is really melted. In tests r²SCAN-D3 lowered the potential's resting cells by 20 to 75 meV/atom, so the potential's structures are approximate. No glass with Sb and without Ge was compared with measurements. In such selenides this potential has given Sb four Se at 2.72 Å, where measured Ge–Ga–Sb–Se glasses have three at 2.58 Å, so this network may be its artefact.", "check_against_measurements": "None of these values has been checked against measurements.", "atoms_in_the_cell": {"Sb": 4, "Se": 20, "Si": 14, "Te": 41}, "shows_crystalline_order": false, "formation_energy_ev_per_atom": -0.105, "r2scan_gap_ev": 0.611, "r2scan_gap_without_tail_states_ev": 1.31, "hse06_gap_ev": 0.906, "hse06_gap_without_tail_states_ev": 1.726, "relaxation": {"converged": true, "steps": 42, "energy_change_ev": -2.481, "largest_force_left_ev_per_angstrom": 0.047}, "structure_from_the_learned_potential": {"cubic_cell_side_angstrom": 14.093, "positions_angstrom": {"Sb": [[5.71, 12.605, 2.847], [11.415, 9.026, 10.706], [0.599, 8.149, 8.322], [2.68, 13.769, 12.179]], "Se": [[0.426, 10.893, 3.835], [14.079, 4.871, 12.846], [11.8, 11.072, 12.335], [13.914, 8.398, 11.524], [12.604, 9.134, 7.079], [8.35, 6.8, 3.334], [9.638, 6.767, 6.92], [7.011, 6.357, 13.603], [4.734, 8.801, 8.081], [1.923, 2.9, 1.297], [5.114, 11.738, 0.444], [4.252, 0.689, 2.69], [0.8, 0.586, 3.648], [4.228, 8.406, 11.744], [10.226, 7.219, 12.204], [1.805, 7.68, 6.018], [3.688, 4.898, 12.809], [7.241, 6.725, 9.896], [10.492, 9.868, 4.437], [8.611, 9.826, 1.415]], "Si": [[6.114, 13.329, 13.273], [8.523, 9.071, 3.595], [11.926, 6.983, 6.757], [7.982, 7.544, 11.903], [3.713, 7.009, 7.036], [10.715, 10.209, 2.182], [5.03, 7.37, 9.861], [1.852, 4.807, 0.075], [4.781, 6.841, 13.333], [14.021, 10.592, 12.139], [13.818, 12.936, 4.671], [9.802, 5.844, 4.824], [13.711, 10.82, 1.706], [2.918, 0.32, 4.498]], "Te": [[2.788, 1.987, 10.488], [9.109, 3.413, 4.666], [11.755, 12.462, 1.473], [0.474, 1.146, 13.866], [0.369, 12.587, 7.059], [6.348, 2.454, 11.27], [7.793, 11.758, 6.504], [12.476, 5.077, 0.757], [7.671, 10.023, 12.258], [0.192, 2.06, 9.602], [5.303, 1.612, 13.735], [6.744, 1.31, 8.014], [8.385, 3.517, 7.995], [3.028, 4.23, 4.506], [8.192, 13.805, 2.236], [9.372, 13.13, 10.212], [3.276, 12.168, 5.666], [13.287, 5.706, 8.429], [11.417, 13.676, 4.463], [12.486, 8.635, 1.323], [1.115, 12.057, 10.458], [7.436, 0.209, 5.456], [11.239, 0.925, 6.985], [9.034, 3.411, 1.859], [1.643, 6.783, 1.662], [3.342, 2.045, 6.284], [1.462, 10.956, 0.037], [3.987, 13.547, 7.994], [12.68, 1.199, 11.667], [5.115, 5.805, 5.318], [8.86, 3.192, 12.167], [12.267, 6.075, 4.402], [5.204, 12.666, 11.018], [10.271, 2.544, 9.863], [6.509, 9.884, 4.876], [8.621, 13.437, 13.513], [3.537, 5.475, 9.055], [4.187, 7.759, 1.504], [11.767, 12.762, 8.425], [8.524, 10.558, 9.691], [11.56, 2.499, 1.168]]}}, "structure_relaxed_by_dft": {"cubic_cell_side_angstrom": 14.093, "positions_angstrom": {"Sb": [[6.074, 12.884, 2.9], [11.299, 8.608, 10.601], [0.666, 7.81, 8.627], [2.604, 13.067, 11.606]], "Se": [[13.85, 10.701, 3.787], [0.178, 4.595, 12.532], [11.759, 10.981, 11.676], [13.678, 7.993, 11.734], [12.739, 9.176, 7.507], [8.502, 7.149, 3.286], [9.628, 7.03, 6.952], [6.921, 6.544, 14.042], [4.487, 8.706, 8.455], [1.578, 3.061, 1.455], [4.991, 12.035, 0.646], [4.858, 1.147, 3.061], [1.388, 13.854, 2.948], [4.063, 8.422, 12.132], [10.029, 6.855, 12.204], [1.772, 7.42, 6.234], [3.812, 4.83, 13.125], [6.87, 6.523, 10.264], [10.255, 10.398, 4.53], [8.075, 10.336, 1.792]], "Si": [[5.997, 13.441, 13.263], [8.337, 9.352, 3.886], [11.932, 7.123, 6.923], [7.841, 7.439, 12.141], [3.625, 6.845, 7.372], [10.302, 10.601, 2.231], [4.719, 7.311, 10.251], [1.762, 4.883, 0.051], [4.665, 6.873, 13.722], [13.886, 10.247, 11.972], [13.952, 12.924, 4.429], [9.902, 6.187, 4.826], [13.236, 10.801, 1.58], [3.098, 0.486, 4.317]], "Te": [[2.809, 0.856, 9.519], [9.268, 3.729, 4.611], [11.517, 12.665, 1.362], [1.894, 1.312, 13.674], [0.529, 12.662, 6.847], [6.197, 2.542, 11.3], [7.577, 11.805, 7.111], [12.569, 5.284, 0.207], [7.703, 9.918, 12.419], [0.207, 1.824, 9.897], [5.294, 1.724, 13.75], [6.536, 1.773, 7.066], [8.43, 3.596, 7.849], [3.472, 4.439, 4.316], [8.262, 0.264, 1.853], [8.864, 13.012, 9.803], [3.511, 12.284, 5.344], [12.983, 5.598, 8.623], [11.775, 0.189, 4.222], [11.717, 8.853, 1.118], [1.431, 10.975, 10.17], [8.105, 0.092, 5.56], [11.918, 1.341, 6.796], [9.658, 3.743, 1.825], [1.183, 6.925, 1.384], [2.364, 2.386, 5.816], [1.064, 10.924, 14.066], [4.744, 12.806, 7.728], [13.649, 0.563, 12.22], [5.324, 5.723, 5.874], [8.758, 3.357, 11.939], [12.374, 6.524, 4.521], [5.32, 12.545, 10.996], [9.892, 2.142, 9.723], [6.414, 9.729, 5.387], [8.514, 13.427, 13.314], [3.146, 5.464, 9.478], [3.896, 7.566, 1.888], [12.043, 12.958, 7.921], [8.502, 10.18, 9.786], [12.321, 2.974, 1.745]]}}, "run_times": ["a learned potential's quench at 0.5 K/ps in LAMMPS, 4 melts to a run, 4 runs (399 to 401 atoms): 5,230 to 6,349 s each on 4 vCPUs (AMD EPYC).", "a learned potential's quench of 6 small cells in LAMMPS (79 atoms): 232 s on 4 vCPUs (AMD EPYC).", "r²SCAN-D3 relaxation, 6 runs (79 to 82 atoms): 244 to 588 s each on 16 vCPUs (AMD EPYC).", "r²SCAN-D3 single point, 6 runs (79 to 82 atoms): 10 to 18 s each on 16 vCPUs (AMD EPYC).", "HSE06 single point, 6 runs (79 to 82 atoms): 28 to 52 s each on 16 vCPUs (AMD EPYC)."]}